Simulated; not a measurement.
{"formula": "RhPt3Al4", "space_group": "R3", "property": "orbital make-up of the electronic states", "method": {"name": "r²SCAN, with Löwdin's projections of the states", "program": "our DFT code", "known_error": "In our tests on 61 crystals, our DFT code and VASP agreed within 0.05 eV on a centre and 1 point on a share nine times in ten, but another choice of orbitals often changes a share by 10 to 60% of itself, and typically moves a centre by 0.1 eV, or by 0.3 for an early metal's d and 0.7 for a metal's p."}, "notes": ["Our DFT code projects the states on free atoms' orbitals, made orthogonal by Löwdin's method, and our own script averages over energy, so counts and shares are approximate.", "A shell's centre is the mean energy of the middle 80% of its filled states, over all its element's atoms, and its marks are the means around their 10% and 90% points. Its count includes its share of the bonds, so a formally empty shell has one too.", "Energies are from the Fermi level, and states are counted down to −12 eV, or −17 for Al 3p. A shell may have gaps between its marks, so its centre is a mean and needn't be a level. Weight in a distant band can pull a mark far out, and the centre too.", "Densities of states are of both spins, and are converged to about 5%, except beside narrow peaks and in dips. Those at the Fermi level are averaged over about 0.1 eV, so beside a steep edge they take in its tail.", "The rest of the states lies in shells that aren't named, such as most elements' outer s, or in no orbital, as between the atoms. Most metals' empty p shells aren't projected on, so their neighbours' counts and shares take in part of that weight.", "These states are calculated without spin–orbit coupling, which would split Pt 5d."], "values": {"filled_shells": {"Rh 4d": {"electrons_per_atom": 8.5, "centre_eV": -2.59, "lower_mark_eV": -5.1, "upper_mark_eV": -0.9}, "Pt 5d": {"electrons_per_atom": 9.0, "centre_eV": -4.05, "lower_mark_eV": -6.2, "upper_mark_eV": -1.8}, "Al 3p": {"electrons_per_atom": 2.1, "centre_eV": -4.49, "lower_mark_eV": -8.4, "upper_mark_eV": -0.8}}, "states_at_the_fermi_level_per_eV_per_atom": 0.46, "mean_states_per_eV_per_atom_in_ranges_from_the_fermi_level": {"−1.5 to 0 eV": 0.46, "−0.3 to 0 eV": 0.48, "0 to 0.3 eV": 0.39, "0 to 1.5 eV": 0.16}, "shares_at_the_fermi_level_percent": {"Al 3p": 40, "Pt 5d": 24, "Rh 4d": 17, "the rest": 18}, "states_at_the_fermi_level_per_eV_per_atom_of_its_element": {"Rh 4d": 0.64, "Pt 5d": 0.3, "Al 3p": 0.37}}, "structure": {"cell": {"a": 6.87, "c": 8.413}, "sites": [["Rh", "3a", 0, 0, 0], ["Pt", "9b", 0.035, 0.7693, 0.4675], ["Al", "3a", 0, 0, 0.6985], ["Al", "9b", 0.1065, 0.3952, 0.8996]], "relaxed_in": "r²SCAN", "starting_structure": "a calculated one from the Open Quantum Materials Database"}, "ground_state": {"method": "r²SCAN", "program": "our DFT code", "energy_above_hull_meV_per_atom": 52, "magnetic_order": "none"}, "notes_on_the_results": {"notes": ["Within 1.5 eV of the Fermi level the density of states, per eV and atom and averaged over about 0.1 eV, is highest (0.67) at −1.40 eV. Within 1.5 eV of the Fermi level it is lowest (0.064) at +0.65 eV."]}, "run_times": {"this_property": ["Our DFT code, r²SCAN single point with density of states (8 atoms, 7×7×7 k-mesh, 14×14×14 k-mesh for the density of states): 29 s on 16 vCPUs (AMD EPYC)."]}}